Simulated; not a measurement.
{"formula": "CaIrZnGe", "space_group": "R3m", "property": "optical response and colour of a metal", "method": {"name": "r²SCAN", "program": "dft", "known_error": "In our tests on 21 metals, its reflectance near 633 nm missed the measured one by 4 percentage points in the median, but by 19 to 28 in copper, TiN and AuAl₂, and in an earlier test by 38 in VN."}, "notes": ["The spectrum is that of independent particles, without local fields or spin–orbit coupling. The free electrons' damping isn't calculated, but taken as 0.1 eV. The transitions between bands are smeared by 0.1 eV, and their lifetimes, which would smooth peaks and dips, are left out.", "A reflectance is a flat surface's at normal incidence, and the colour is that of its mirror reflection in daylight. They and ε are means over polarisations. The film is free-standing and has that mean ε, and the sunlight is AM1.5G. The sphere is far smaller than the wavelength, and a value for a range is a mean over photon energy.", "The lowest plasmon is taken as the first energy at which ε₁ rises through zero with an ε₂ under 2, or under 5 if that zero is sharp. The strongest peak of energy loss can lie far higher. Over 8 eV ε₁ often grazes zero, so the plasmon can be many eV wide, and another zero could have counted. Its energy hasn't been tested against measurement."], "structure": {"cell": {"a": 4.248, "c": 15.502}, "sites": [["Ca", "3a", 0, 0, 0], ["Ir", "3a", 0, 0, 0.1913], ["Zn", "3a", 0, 0, 0.8001], ["Ge", "3a", 0, 0, 0.5453]], "relaxed_in": "r²SCAN", "starting_structure": "a calculated one from the Alexandria database"}, "values": {"unscreened_plasma_energy_of_free_electrons_eV": 4.79, "least_unscreened_plasma_energy_over_polarisations_eV": 1.59, "polarisation_of_plasmon_and_onset": "across c", "lowest_plasmon_eV": 14.93, "interband_onset_eV": null, "reflectance_percent": {"450 nm": 49, "550 nm": 51, "633 nm": 58, "650 nm": 58}, "permittivity_at_633_nm": {"ε1": -6.4, "ε2": 10}, "interband_ε2": {"0.5 eV": 42, "0.75 eV": 28, "1 eV": 31, "1.25 eV": 28, "1.5 eV": 28, "2 eV": 9.7, "3 eV": 5.7, "5 eV": 6.2}, "plasmonic_quality_−ε1/ε2_at_633_nm": 0.62, "colour_CIELAB": {"L*": 78, "a*": 3, "b*": 3, "C*": 4}, "sunlight_absorbed_by_an_opaque_piece_percent": 41, "daylight_through_a_10_nm_film_percent": 40, "width_of_hyperbolic_range_eV": 0.0, "absorption_of_a_small_sphere_in_water_um2_per_um3": {"400 to 700 nm": 24, "700 to 1350 nm": 6.0}, "mean_interband_ε2_from_800_to_2500_nm": 30}, "ground_state": {"method": "r²SCAN", "program": "dft", "energy_above_hull_meV_per_atom": 114, "magnetic_order": "none"}, "notes_on_the_results": {"notes": ["The free electrons' plasma energy is 4.79 eV (5.8 across c and 1.6 along c). The plasmon is given for light polarised across c, where the crystal conducts best. That polarisation's ε₁ first rises through zero at 3.62 eV, but with an ε₂ of 4.1 that is too damped to count as a plasmon. With such a loss a zero counts only if its width is under a fifth of its energy, and this one's width is 1.25 eV. The lowest zero that is sharp, or has little loss, is the plasmon at 14.93 eV.", "Up to 8 eV, the mean ε₂ of the transitions between bands has local peaks of 42 at 0.5 eV, 6.9 at 4.6 eV and 6.7 at 7.4 eV. For light polarised across c, the ε₂ of the transitions between bands is already over 1 at 0.3 eV, the lowest energy that is looked at, so no onset is given. A clear window, in which it stays under 1 just above the plasmon, is looked for only where the plasmon lies under 5 eV.", "At 633 nm, by axis, ε is −12 + 11i across c and 4.7 + 7.9i along c. Depending on the polarisation, it reflects 71% across c and 32% along c, a contrast of 39 points.", "Between 0.5 and 5 eV, a small sphere of it in water absorbs with its most prominent peak at 3.36 eV, where its cross-section for each volume is 63 μm² per μm³ and ε is −2.3 + 4.0i for the polarisation that absorbs most. The sphere's plasmon needs ε₁ near −3.5 and a small ε₂.", "From 1.47 eV to 3.61 eV, ε₁ is negative for one polarisation and positive for another, and that is the widest of several such stretches. But to count as hyperbolic it has to be larger in size than ε₂ in both, and no such range is 0.05 eV wide. Within that stretch it comes nearest at 3.00 eV, where ε is −4.6 + 5.8i across c and 4.2 + 5.6i along c."]}, "run_times": {"this_property": ["r²SCAN single point with independent-particle optics (4 atoms, 700 k-points, 175-point k-mesh for the optics, 61 bands, k·p interpolation between the k-points): 45 s on 4 vCPUs (Intel Xeon)."]}}